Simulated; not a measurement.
{"formula": "Li2MgSbS4", "space_group": "Imma", "property": "relaxed structure and formation energy", "method": {"name": "r²SCAN", "program": "dft", "known_error": "On compounds other than oxides and halides in our tests, it missed measured formation enthalpies by 0.06 eV per atom and volumes by 1.6% on average. Its competing phases and elements may have used any of our builds. Put on one zero, their energies agreed within 0.13 meV per atom in nine of ten, but about one magnetic run in fifty ended in another state."}, "notes": ["A learned potential took the relaxation's first steps, and DFT finished it. No distortion of lower symmetry was looked for, except any that an order of spins or orbitals brings, so the crystal may be unstable against one.", "The values with spin–orbit coupling rest on a further run, with no atom moved. All the others leave it out.", "The hull is built from a list of measured and predicted phases of these elements, in the same method. Most of those were relaxed by a learned potential and then loosely by DFT, which in a few left the potential's cell as it was.", "The states at the Fermi level are averaged over about 0.1 eV.", "A label such as Li1 counts that element's sites, in the structure's order.", "The formation energy is relative to bcc Li, hcp Mg, rhombohedral Sb and orthorhombic S₈.", "Our list of phases has no other structure of this formula, so none was compared."], "values": {"formation_energy_eV_per_atom": -1.063, "energy_above_hull_meV_per_atom": 51, "cohesive_energy_eV_per_atom": 3.47, "band_gap_eV": 0.0, "states_at_fermi_level_per_eV_per_atom": 0.25, "unenhanced_sommerfeld_coefficient_mJ_per_K2_per_mol_of_atoms": 0.58, "density_g_per_cm3": 3.27, "volume_Å3_per_atom": 18.29, "magnetic_order": "none", "formation_energy_with_spin_orbit_eV_per_atom": -1.059, "band_gap_with_spin_orbit_eV": 0.0, "states_at_fermi_level_with_spin_orbit_per_eV_per_atom": 0.25, "dimensions_of_bonding": 3, "is_polar": false, "nearest_neighbours_Å": {"Sb–S": 2.59, "Mg–S": 2.6, "Li–S": 2.62}, "neighbours": {"Li1": "6 S (4 at 2.66 and 2 at 2.67 Å) [LiS₆ octahedron]", "Li2": "6 S (4 at 2.62 and 2 at 2.69 Å) [LiS₆ octahedron]", "Mg": "6 S (4 at 2.60 and 2 at 2.61 Å) [MgS₆ octahedron]", "Sb": "6 S (2 at 2.59 and 4 at 2.65 Å) [SbS₆ octahedron]", "S1": "1 Mg at 2.61 Å, 3 Li (2 at 2.62 and 1 at 2.67 Å) and 2 Sb at 2.65 Å", "S2": "1 Sb at 2.59 Å, 2 Mg at 2.60 Å and 3 Li (2 at 2.66 and 1 at 2.69 Å)"}, "shortest_distances_of_other_pairs_Å": {"Li–Li": 3.71, "Li–Mg": 3.71, "Sb–Sb": 3.71, "Li–Sb": 3.73, "Mg–Sb": 3.73, "Mg–Mg": 3.74}, "lowest_mixture_of_other_formulas": [{"formula": "Li3SbS4", "space_group": "Pmn2_1", "share_of_atoms": 0.5, "formation_energy_eV_per_atom": -0.995, "structure_is_from": "the Materials Project"}, {"formula": "MgS", "space_group": "Fm-3m", "share_of_atoms": 0.25, "formation_energy_eV_per_atom": -1.677, "structure_is_from": "the Materials Project"}, {"formula": "LiSbS2", "space_group": "Pnma", "share_of_atoms": 0.25, "formation_energy_eV_per_atom": -0.787, "structure_is_from": "our own calculations"}], "energy_above_that_mixture_meV_per_atom": 51}, "structure": {"cell": {"a": 7.426, "b": 7.47, "c": 10.552}, "sites": [["Li", "4a", 0, 0, 0], ["Li", "4c", 0.25, 0.25, 0.25], ["Mg", "4b", 0, 0, 0.5], ["Sb", "4d", 0.25, 0.25, 0.75], ["S", "8h", 0, 0.0025, 0.2528], ["S", "8i", 0.2441, 0.25, 0.5049]], "relaxed_in": "r²SCAN", "before_relaxation": {"source": "a calculated one from the Alexandria database", "space_group": "Imma", "cell": {"a": 7.465, "b": 7.492, "c": 10.606}, "sites": [["Li", "4a", 0, 0, 0], ["Li", "4c", 0.25, 0.25, 0.25], ["Mg", "4b", 0, 0, 0.5], ["Sb", "4d", 0.25, 0.25, 0.75], ["S", "8h", 0, 0.0038, 0.2523], ["S", "8i", 0.2444, 0.25, 0.5045]]}}, "notes_on_the_results": {"notes": ["Through its 6 S, Li1 shares edges with 6 Li, 2 Mg and 4 Sb, and corners with 6 Mg. Through its 6 S, Li2 shares edges with 6 Li, 4 Mg and 2 Sb, and corners with 6 Sb. Through its 6 S, Mg shares edges with 6 Li, 2 Mg and 4 Sb, and corners with 6 Li. Through its 6 S, Sb shares edges with 6 Li, 4 Mg and 2 Sb, and corners with 6 Li.", "No lower state came from starting with parallel or opposed spins.", "Its electrons could fill whole bands, but these overlap the next by at least 1.28 eV."]}, "run_times": {"relaxation_and_ground_state": ["The learned potential PET-MAD, first guess at the structure, which DFT may not use (16 atoms): 20 s on 4 vCPUs (Intel Xeon).", "r²SCAN single point, 3 runs (16 atoms): from 14 s (128 k-points, light settings) to 15 s (5×5×5 k-mesh, light settings) on 4 vCPUs (Intel Xeon), summing to 44 s.", "r²SCAN single point, 8 runs: from 7 s (16 atoms, 5×5×5 k-mesh, spin-polarised, light settings) to 22 s (32 atoms, 64 k-points, spin-polarised, light settings) on 16 vCPUs (Intel Xeon), summing to 98 s.", "r²SCAN relaxation (16 atoms, 5×5×5 k-mesh, 5 steps): 10 s on 16 vCPUs (Intel Xeon).", "r²SCAN single point with band energies (16 atoms, 144 k-points, bands at 153 k-points): 16 s on 16 vCPUs (Intel Xeon).", "r²SCAN single point with density of states (16 atoms, 4×4×4 k-mesh, 8×8×8 k-mesh for the density of states): 9 s on 16 vCPUs (Intel Xeon).", "r²SCAN+SOC single point with density of states (16 atoms, 4×4×4 k-mesh, 8×8×8 k-mesh for the density of states): 25 s on 16 vCPUs (Intel Xeon).", "Together these used 46 vCPU-minutes."]}}